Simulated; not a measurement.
{"formula": "V4O5F7", "space_group": "P1", "property": "magnetic ground state among collinear orders", "method": {"name": "r²SCAN+U (U = 1 eV on V)", "program": "dft", "known_error": "On oxides and halides with a U in our tests, it told rightly whether a magnet has a net moment or is an antiferromagnet in 158 of 184, missed measured ordered moments by 0.3 μB on average, and gave an order to 10 of 11 that really have none. Its competing phases and elements may have used any of our builds. Put on one zero, their energies agreed within 0.13 meV per atom in nine of ten, but about one magnetic run in fifty ended in another state."}, "notes": ["The moments are spins alone, and a site's is that within a sphere whose radius is about 0.4 of its atom's shortest bond.", "A label such as V1 counts that element's sites, in the structure's order.", "In our tests on five chlorides and bromides, the gap in r²SCAN with a U was up to 1.5 eV too narrow. We have tested no fluoride, whose gap may be several eV too narrow.", "A U can give moments to a compound with one d electron that really has none, as it does the metal SrVO₃, and VO₂, whose ions really pair."], "caution": "Some of these results are doubtful; see the notes after them.", "structure": {"cell": {"a": 5.112, "b": 5.242, "c": 8.903, "alpha": 72.96, "beta": 89.68, "gamma": 61.26}, "sites": [["V", "1a", 0, 0, 0], ["V", "1a", 0.2183, 0.5182, 0.7651], ["V", "1a", 0.5417, 0.0157, 0.5031], ["V", "1a", 0.7772, 0.5241, 0.2591], ["O", "1a", 0.0333, 0.7993, 0.8828], ["O", "1a", 0.0864, 0.2904, 0.8549], ["O", "1a", 0.569, 0.2635, 0.3527], ["O", "1a", 0.9003, 0.7812, 0.5917], ["O", "1a", 0.9105, 0.754, 0.1815], ["F", "1a", 0.0826, 0.2499, 0.4419], ["F", "1a", 0.4145, 0.7569, 0.6757], ["F", "1a", 0.4232, 0.7543, 0.0949], ["F", "1a", 0.4573, 0.2549, 0.6412], ["F", "1a", 0.5289, 0.7626, 0.3917], ["F", "1a", 0.5767, 0.29, 0.9351], ["F", "1a", 0.9738, 0.2362, 0.1501]], "relaxed_in": "r²SCAN+U (U = 1 eV on V)", "starting_structure": "a calculated one from the Materials Project"}, "values": {"magnetic_order": "antiferromagnetic", "kind_of_order_is_decided_in_this_method": true, "net_moment_μB_per_formula_unit": 0.0, "site_moments_μB": {"V1": [0.73, -0.73], "V2": [0.72, -0.72], "V3": [0.14, -0.14], "V4": [0.8, -0.8], "O1": [0.14, -0.14], "O2": [0.15, -0.15], "O4": [0.08, -0.08], "O5": [0.14, -0.14]}, "list_of_orders": [{"order": "the ground state's order (spins opposed in none of the V1–V4 pairs at 3.49 Å, all of the V1–V2 pairs at 3.75 Å, all of the V1–V4 pairs at 3.81 Å, none at 3.85 Å and all of the V2–V4 pairs at 5.04 Å)", "energy_meV_per_magnetic_atom": -3.1}, {"order": "spins opposed in none of the V1–V4 pairs at 3.49 Å, all of the V1–V2 pairs at 3.75 Å, all of the V1–V4 pairs at 3.81 Å, none at 3.85 Å and none of the V2–V4 pairs at 5.04 Å", "energy_meV_per_magnetic_atom": -3.0}, {"order": "parallel spins", "energy_meV_per_magnetic_atom": 0}, {"order": "spins opposed in all of the V1–V4 pairs at 3.49 Å, all of the V1–V2 pairs at 3.75 Å, all of the V1–V4 pairs at 3.81 Å, all at 3.85 Å and all of the V2–V4 pairs at 5.04 Å", "energy_meV_per_magnetic_atom": 47}]}, "ground_state": {"method": "r²SCAN+U", "program": "dft", "energy_above_hull_meV_per_atom": 10}, "notes_on_the_results": {"notes": ["By their coarse meshes of k-points, the list's energies can be several meV off.", "Spins are parallel out to 3.54 Å, and opposed in all of the V1–V2 pairs at 3.75 Å and in all of the V1–V4 pairs at 3.81 Å. The spins form alternating (101) layers, 3.7 Å apart. The pairs that O or F bridges at over 140° are V–O–V at 3.49 to 3.54 Å (152 to 167°), all parallel; V–F–V at 3.75 Å (148°) and 3.81 Å (159°), all opposed; and V–F–V at 3.85 Å (156°), all parallel.", "This is the lowest state found from 33 collinear starts. The list's distances and energies, per magnetic atom, are from rougher runs with fewer k-points, on the structure relaxed from parallel spins. With the full k-points, and relaxed only where that promised a gain, this state lies 3.1 meV per magnetic atom below parallel spins. Relaxing this order promised next to no gain, so its structure is the one to which the parallel start relaxed. The list leaves out further states, from 0.0 up. The atoms that count as magnetic here are 3/4 of the V.", "The electrons with a U may settle in several states, and this is the lowest that a search found in this cell."]}}